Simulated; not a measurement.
{"formula": "Ta3N5", "space_group": "Cmcm", "property": "the optical frequencies, with the atoms that move in each", "method": {"name": "lattice dynamics at Γ, starting from the crystal as relaxed in MS2", "program": "VASP 6.6.1", "run_in": "MS2", "as_run": ["VASP calculated the vibrations at Γ from displacements in MS2, for the relaxed crystal."], "in_general": "The harmonic frequencies at the zone centre of the primitive cell are calculated in the ground state's own method and magnetic order, for a metal or an insulator. They leave out the longitudinal shift, anharmonicity and the rest of the zone, so they can't show that a crystal is stable. Against 15 or more crystals' measurements, r²SCAN's and HSE06's highest frequency was typically 2 or 3% off, more if soft. Our DFT code gives the force constants, or VASP the forces on displaced atoms, from which our own scripts take them. The scripts impose the crystal's symmetry and the acoustic sum rule, and find the modes."}, "notes": ["VASP calculated the vibrations at Γ from displacements in MS2, for the relaxed crystal."], "values": {"lowest_optical_vibration_at_Γ_in_cm⁻¹": 86, "highest_vibration_at_Γ_without_the_longitudinal_shift_in_cm⁻¹": 898}, "structure": {"cell": {"a": 3.879, "b": 10.226, "c": 10.248}, "sites": [["Ta", "4c", 0, 0.1984, 0.25], ["Ta", "8f", 0, 0.1335, 0.5594], ["N", "4c", 0, 0.7638, 0.25], ["N", "8f", 0, 0.047, 0.1197], ["N", "8f", 0, 0.3087, 0.0734]], "relaxed_in": "MS2", "starting_structure": "a measured one from the Crystallography Open Database"}, "notes_on_the_results": {"notes": ["Optical vibrations at Γ in cm⁻¹, each with the element that has the largest share of its kinetic energy: 86 (93% Ta), 87 (96% Ta), 89 (93% Ta), 98 (99% Ta), 105 (97% Ta), 118 (99% Ta), 120 (99% Ta), 124 (97% Ta), 139 (99% Ta), 156 (94% Ta), 169 (91% Ta), 178 (100% N), 183 (97% Ta), 198 (95% Ta), 232 (98% Ta), 242 (96% N), 269 (97% Ta), 272 (87% N), 274 (95% N), 296 (94% N), 321 (91% N), 327 (95% N), 391 (96% N), 400 (96% N), 469 (94% N), 472 (96% N), 499 (98% N), 513 (98% N), 516 (96% N), 521 (100% N), 545 (97% N), 546 (98% N), 554 (97% N), 582 (99% N), 595 (98% N), 605 (99% N), 610 (100% N), 691 (96% N), 694 (99% N), 705 (99% N), 743 (99% N), 781 (99% N), 852 (98% N), 865 (99% N), 898 (100% N). In a polar crystal these are the transverse frequencies.", "Each element's frequency in cm⁻¹, if one of its atoms moved in every primitive cell, all in step, with the other atoms held, as a root mean square over sites and directions: Ta 172 and N 560. That leaves out the forces between an atom and its own copies, the nearest 3.9 Å away, so an atom that moved alone could be far faster. The root mean square of all the frequencies at Γ, with the three acoustic ones as zero, is 455 cm⁻¹."]}, "run_times": {"this_calculation": ["VASP, MS2 forces in one displaced cell for Γ phonons, 20 runs (16 atoms, 80 k-points): 88 s to 5.7 min each on 16 vCPUs, summing to 68 min."]}}